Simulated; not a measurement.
{"material": "amorphous Al₅₅Hf₄₀Sr₅ oxide", "nominal_atomic_percent": {"Al": 20.56, "Hf": 14.95, "O": 62.62, "Sr": 1.87}, "how_its_cells_were_made": "The learned potential PET-MAD-S 1.6 cooled 6 melts of about 100 atoms (starting temperature 3900 to 4500 K) at 86 to 98 K/ps, with its pressure corrected to DFT's, to 45% of their starting temperature, and then to 300 K in a few ps. VASP, in r²SCAN+rVV10 without spin, then relaxed each glass's atoms and volume at 0 K. Springs kept the hot anions from pairing. So fast a quench leaves more disorder than a real glass has, and the composition may really crystallise or unmix.", "cell": "Number 2 of 6. One cell's values scatter about the glass's.", "atoms_in_the_cell": {"Al": 20, "Hf": 15, "O": 62, "Sr": 2}, "structure": {"method": "A learned potential's quench, last relaxed in r²SCAN+rVV10 by our DFT code.", "cubic_cell_side_angstrom": 10.477, "positions_angstrom": {"Al": [[9.61, 6.1, 0.28], [2.66, 9.08, 6.68], [4.31, 1.49, 2.09], [6.08, 1.6, 4.54], [0.51, 3.82, 9.68], [9.71, 1.5, 1.18], [0.81, 9.12, 10.29], [7.53, 0.02, 2.39], [1.3, 1.18, 8.09], [3.82, 4.37, 4.96], [5.37, 9.93, 10.32], [0.01, 4.49, 2.5], [1.44, 1.78, 2.87], [1.58, 0.27, 4.84], [3.35, 7.48, 10.28], [0.07, 9.11, 2.36], [3.28, 9.0, 2.13], [5.11, 2.62, 10.12], [1.38, 6.77, 8.14], [8.61, 1.57, 6.49]], "Hf": [[5.02, 6.3, 2.67], [0.47, 3.61, 5.67], [6.36, 3.61, 6.77], [2.76, 4.51, 1.52], [8.07, 3.29, 9.48], [1.83, 6.81, 4.47], [9.83, 9.12, 7.29], [3.22, 3.97, 8.24], [8.18, 8.77, 0.1], [4.22, 1.01, 7.19], [4.8, 9.39, 4.48], [6.69, 9.27, 7.17], [6.08, 6.34, 9.71], [5.61, 6.61, 5.91], [8.59, 6.12, 7.66]], "O": [[0.29, 7.78, 3.64], [10.11, 10.3, 0.78], [0.23, 2.71, 2.07], [9.71, 2.45, 10.18], [0.91, 9.78, 6.12], [8.4, 1.51, 2.3], [0.79, 0.13, 3.25], [1.88, 7.42, 6.56], [4.38, 8.48, 6.46], [7.7, 2.31, 7.82], [0.88, 4.79, 0.66], [7.51, 2.41, 5.32], [6.93, 10.31, 0.73], [10.35, 1.9, 6.86], [9.5, 4.82, 9.41], [6.41, 0.01, 3.71], [2.67, 2.4, 7.07], [4.65, 1.12, 0.38], [2.82, 8.43, 3.9], [8.78, 7.67, 6.34], [7.22, 5.26, 6.18], [5.58, 2.25, 2.96], [1.91, 7.91, 9.4], [1.62, 2.56, 9.21], [4.04, 4.47, 3.1], [1.6, 5.08, 8.56], [5.48, 10.31, 8.51], [2.8, 2.42, 1.98], [2.13, 4.71, 5.54], [10.2, 7.3, 8.28], [3.93, 9.03, 0.41], [3.23, 0.02, 5.49], [9.86, 4.14, 4.14], [8.39, 10.33, 6.39], [10.09, 7.82, 0.48], [4.17, 6.42, 9.15], [6.07, 5.67, 1.12], [6.46, 8.31, 5.24], [9.84, 4.82, 6.81], [8.23, 9.31, 8.66], [4.93, 2.86, 5.41], [2.74, 10.41, 7.97], [6.94, 4.76, 8.59], [6.67, 3.01, 0.28], [5.71, 0.4, 5.97], [5.02, 2.63, 8.32], [6.4, 5.88, 3.99], [0.42, 10.16, 8.79], [6.54, 7.25, 7.71], [8.14, 6.75, 9.9], [3.34, 6.47, 1.29], [1.65, 8.96, 1.42], [3.85, 3.87, 10.26], [3.95, 6.28, 4.71], [1.52, 5.3, 3.02], [6.21, 8.26, 10.21], [8.6, 9.04, 2.37], [4.57, 4.84, 6.8], [4.99, 8.28, 2.74], [9.12, 5.39, 1.82], [1.53, 2.06, 4.6], [3.74, 0.07, 2.9]], "Sr": [[8.47, 7.15, 4.0], [7.39, 3.8, 2.71]]}}, "density": {"method": "The volume that VASP's r²SCAN+rVV10 gave after the learned potential's quench.", "known_error": "It was 4% from the measured density (root mean square) in 45 oxide glasses and dense films.", "g_per_cm3": 6.33}, "thermal_conductivity": {"method": "Calculated by the harmonic theory of Allen and Feldman, in r²SCAN+rVV10 without spin, by our plane-wave PAW DFT code. That relaxed the cell's atoms again at its volume, to 0.003 eV/Å, and found its force constants by perturbation theory, at 500 eV and Γ. They were interpolated to 4×4×4 wavevectors, with the long-ranged forces of the Born charges. A mode's diffusivity sums its couplings to the others by the heat flux, and we gave that sum's delta function a Gaussian's standard deviation of 1.3 meV, which is four spacings of the lower half of the modes. The modes have Bose–Einstein statistics, and the structure is frozen at every temperature. Anharmonicity, the long free paths of sound waves, any electrons' heat and a film's interfaces are left out.", "known_error": "It usually reads low, and it failed its check on films. For about 55 bulk oxide glasses at room temperature, it gave a median 0.8 of the measured value, and 0.65 to 1.1 for eight in ten. About a quarter of those were measured as diffusivities, which we multiplied by our own heat capacities. For 19 oxide and nitride films the median was 0.8 too, but that range was 0.5 to 1.6, and it predicted the changes between one laboratory's films no better than assuming none. In–Zn and In–Ga–Zn oxides read 0.45 to 0.75, and no oxide of Hf or Zr could be checked. Other temperatures are nearly unchecked, and the cold values can be much lower still, as Si₃N₄'s was at 100 K.", "at_300_k_w_per_m_k": 0.893, "along_x_y_and_z_at_300_k_w_per_m_k": [0.875, 0.904, 0.9], "by_temperature_w_per_m_k": {"100 K": 0.367, "150 K": 0.55, "200 K": 0.698, "250 K": 0.81, "300 K": 0.893, "400 K": 1.0, "500 K": 1.06, "600 K": 1.1}}, "dielectric_response": {"method": "Perturbation theory in r²SCAN+rVV10 by our DFT code, on a shifted 2×2×2 mesh, with the ions' part from the harmonic modes at Γ. One soft mode can dominate that part in a cell.", "known_error": "These weren't themselves checked against measurements. In 356 oxide cells both constants were a median 2% above those of a method in VASP, whose static constant erred by about 25% against measured oxides. That one was 1.6 to 1.8 times too high for five of nine films with much La or Zr, and only 0.4 to 0.6 of the four highest measured constants, those of Nb₂O₅, SrTa₂O₆, LaLuO₃ and a bismuth borate.", "electronic_dielectric_constant": 3.56, "static_dielectric_constant": 13.2, "mean_born_charges_e": {"Al": 2.92, "Hf": 4.58, "O": -2.14, "Sr": 2.64}}, "run_times": ["r²SCAN+rVV10 relaxation, perturbation theory with a field and Allen–Feldman sums in our DFT code (99 atoms): 522 s on 16 vCPUs (AMD EPYC)."]}